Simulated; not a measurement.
{"formula": "NaSm3GeS7", "space_group": "P6_3", "property": "electronic permittivity and Born charges", "method": {"name": "HSE06 perturbation theory, with the ions held, on the structure from r²SCAN", "program": "our DFT code", "known_error": "In our tests of HSE06 on 19 crystals without moments, the electronic permittivity was typically 2% from the measured one, and at worst 35% too low, but no tested crystal had 4f in the core."}, "notes": ["The indices and the reflectance, at normal incidence, hold well below the gap and above the vibrations, and the polarisability is by Clausius and Mossotti's relation. A single permittivity is a mean over directions, and the single index and the reflectance follow from the mean electronic permittivity. The principal indices are listed lowest first, and the birefringence is their spread.", "Tensors have x along a and y in the plane of a and b, and a Born tensor is that of the atom at its site's listed position, with a row for each direction of the field. An element's sites are numbered in the structure's order.", "The structure's stability wasn't tested in HSE06.", "The remaining notes are on the crystal's structure and ground state.", "Sm is calculated as trivalent, with its 4f electrons held in the core, so their moment and levels are left out. Its PAW file is pslibrary's, regenerated with an added f projector that was set by agreement with VASP.", "Sm's empty 4f level may really lie below the conduction band, and narrow the gap.", "The gap in r²SCAN is usually too narrow, unless a real 4f level lies inside it."], "caution": "Some of these results are doubtful; see the notes after them.", "structure": {"cell": {"a": 10.135, "c": 5.831}, "sites": [["Na", "2a", 0, 0, 0], ["Sm", "6c", 0.1298, 0.361, 0.2769], ["Ge", "2b", "1/3", "2/3", 0.8605], ["S", "2b", "1/3", "2/3", 0.4856], ["S", "6c", 0.0951, 0.2595, 0.7474], ["S", "6c", 0.1046, 0.5849, 0.017]], "relaxed_in": "r²SCAN", "starting_structure": "a calculated one from the Materials Project"}, "values": {"electronic_permittivity": 6.24, "refractive_index": 2.5, "principal_refractive_indices": [2.485, 2.485, 2.524], "birefringence": 0.039, "reflectance_below_the_gap": 0.183, "electronic_polarisability_Å3_per_formula_unit": 39.4, "electronic_permittivity_tensor": [[6.18, 0, 0], [0, 6.18, 0], [0, 0, 6.37]], "born_charges_e": [{"site": "Na", "mean": 0.94, "tensor": [[0.96, -0.02, 0], [0.02, 0.96, 0], [0, 0, 0.91]]}, {"site": "Sm", "mean": 4.03, "tensor": [[3.77, 0.01, -0.31], [0.12, 4.39, -0.51], [-0.18, -0.06, 3.94]]}, {"site": "Ge", "mean": 2.9, "tensor": [[2.7, 0.18, 0], [-0.18, 2.7, 0], [0, 0, 3.31]]}, {"site": "S1", "mean": -2.04, "tensor": [[-1.82, -0.09, 0], [0.09, -1.82, 0], [0, 0, -2.47]]}, {"site": "S2", "mean": -2.58, "tensor": [[-3.16, -0.17, -0.09], [-0.31, -1.77, 0.14], [-0.05, 0.16, -2.81]]}, {"site": "S3", "mean": -2.06, "tensor": [[-2.41, 0.05, -0.15], [0.13, -2.04, 0.16], [-0.28, 0.14, -1.72]]}]}, "ground_state": {"method": "r²SCAN", "program": "our DFT code", "energy_above_hull_meV_per_atom": 18, "magnetic_order_without_4f_moments": "none"}, "notes_on_the_results": {"notes": ["The field's k-mesh was a little too coarse. So HSE06's response is corrected by two thirds of the change that r²SCAN shows from that mesh to a converged one, since HSE06's electronic permittivity changed by about that share in our tests. Uncorrected, the mean electronic permittivity is 6.15."]}, "run_times": {"this_property": ["Our DFT code, HSE06 single point (24 atoms, 12 k-points): 1.9 min on 16 vCPUs (Intel Xeon).", "Our DFT code, HSE06 DFPT permittivity and Born charges with their ground state (24 atoms, 12 k-points): 9.8 min on 32 vCPUs (Intel Xeon).", "Our DFT code, r²SCAN DFPT permittivity and Born charges with their ground state, 2 runs (24 atoms): 2.1 min (12 k-points) and 7.1 min (45 k-points, 288-point k-mesh for the field's response in a reduced basis) on 16 vCPUs.", "Together these used 8.2 vCPU-hours."]}}